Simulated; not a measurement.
{"formula": "K5BrCl4", "space_group": "R-3m", "property": "electric field gradients and quadrupole couplings", "method": {"name": "r²SCAN+rVV10", "program": "dft", "known_error": "In our tests on 74 crystals, 83 quadrupole couplings of various elements lay typically 10% from the measured ones, and within 25% four times in five, though small ones can be far off."}, "notes": ["The gradients are for atoms at rest. Vzz is the tensor's principal value of largest size. A coupling is the size of eQVzz/h, for the isotope's tabulated quadrupole moment Q (Stone, IAEA, INDC(NDS)-0833, 2021). A site's number counts its element's sites in the structure's order.", "The remaining notes are on the crystal's structure and ground state.", "The gap of a halide in r²SCAN+rVV10 is typically 25 to 35% too narrow, by our tests."], "values": {"sites": {"K1": {"Vzz_1e21_V_per_m2": 0.16, "asymmetry": 0.0, "isotope": "39K", "quadrupole_coupling_size_MHz": 0.233, "highest_NQR_line_MHz": 0.117}, "K2": {"Vzz_1e21_V_per_m2": -0.21, "asymmetry": 0.0, "isotope": "39K", "quadrupole_coupling_size_MHz": 0.304, "highest_NQR_line_MHz": 0.152}, "K3": {"Vzz_1e21_V_per_m2": 0.161, "asymmetry": 0.0, "isotope": "39K", "quadrupole_coupling_size_MHz": 0.235, "highest_NQR_line_MHz": 0.118}, "Br": {"Vzz_1e21_V_per_m2": 1.96, "asymmetry": 0.0, "isotope": "79Br", "quadrupole_coupling_size_MHz": 14.6, "highest_NQR_line_MHz": 7.32}, "Cl1": {"Vzz_1e21_V_per_m2": -0.21, "asymmetry": 0.0, "Vzz_axis": "along c", "isotope": "35Cl", "quadrupole_coupling_size_MHz": 0.409, "highest_NQR_line_MHz": 0.205}, "Cl2": {"Vzz_1e21_V_per_m2": -0.165, "asymmetry": 0.0, "Vzz_axis": "along c", "isotope": "35Cl", "quadrupole_coupling_size_MHz": 0.327, "highest_NQR_line_MHz": 0.163}}}, "structure": {"cell": {"a": 4.45, "c": 54.54}, "sites": [["K", "3a", 0, 0, 0], ["K", "6c", 0, 0, 0.2027], ["K", "6c", 0, 0, 0.3986], ["Br", "3b", 0, 0, 0.5], ["Cl", "6c", 0, 0, 0.098], ["Cl", "6c", 0, 0, 0.3007]], "relaxed_in": "r²SCAN+rVV10", "starting_structure": "a calculated one from the Materials Project"}, "ground_state": {"method": "r²SCAN+rVV10", "program": "dft", "energy_above_hull_meV_per_atom": 2, "magnetic_order": "none"}, "notes_on_the_results": {"notes": ["By Löwdin's projections, Cl1's p orbital along the axis of Vzz holds 1.94 electrons, and the two across it 1.94 each on average; Cl2's p orbital along the axis of Vzz holds 1.94 electrons, and the two across it 1.94 each on average. These counts move charge from anions to cations, so they compare only between sites with like neighbours, and to about 0.03 electron. In our tests an imbalance of under 0.2 electron followed the gradient poorly."]}, "run_times": {"this_property": ["r²SCAN+rVV10 single point with electric field gradients (10 atoms, 169 k-points): 19 s on 4 vCPUs (Intel Xeon).", "r²SCAN+rVV10 single point (10 atoms, 169 k-points): 28 s on 4 vCPUs (Intel Xeon).", "Together these used 3.1 vCPU-minutes."]}}